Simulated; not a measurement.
{"formula": "CaPdSb", "space_group": "Pnma", "property": "electric field gradients and quadrupole couplings", "method": {"name": "r²SCAN", "program": "our DFT code", "known_error": "In our tests on 74 crystals, 83 quadrupole couplings of various elements lay typically 10% from the measured ones, and within 25% four times in five, though small ones can be far off."}, "notes": ["The gradients are for atoms at rest. Vzz is the tensor's principal value of largest size. A coupling is the size of eQVzz/h, for the isotope's tabulated quadrupole moment Q (Stone, IAEA, INDC(NDS)-0833, 2021).", "Spin–orbit coupling is left out, which can move the gradients at and beside Sb. In our tests it moved some heavy elements' by next to nothing, and Bi's in Bi₂Se₃ by over half.", "The gradient at Pd is what is left of large parts that cancel. In our repeats of gradients over 0.3 × 10²¹ V/m² that passed our other checks, our DFT code's and VASP's sizes differed by over a quarter at 3 of 36 sites of Pd and 12 of 55 of Pt."], "caution": "Some of these results are doubtful; see the notes after them.", "values": {"sites": {"Ca": {"Vzz_1e21_V_per_m2": 0.42, "asymmetry": 0.36, "isotope": "43Ca", "quadrupole_coupling_size_MHz": 0.41, "highest_NQR_line_MHz": 0.087}, "Pd": {"Vzz_1e21_V_per_m2": 4.17, "asymmetry": 0.13, "isotope": "105Pd", "quadrupole_coupling_size_MHz": 66.5, "highest_NQR_line_MHz": 19.9}, "Sb": {"Vzz_1e21_V_per_m2": 11.2, "asymmetry": 0.15, "Vzz_axis": "at 74° to its shortest bond (to Pd)", "isotope": "121Sb", "quadrupole_coupling_size_MHz": 147, "highest_NQR_line_MHz": 43.9}}}, "structure": {"cell": {"a": 7.39, "b": 4.636, "c": 7.93}, "sites": [["Ca", "4c", 0.0053, 0.25, 0.2034], ["Pd", "4c", 0.3167, 0.25, 0.9201], ["Sb", "4c", 0.2001, 0.25, 0.5936]], "relaxed_in": "r²SCAN", "starting_structure": "a calculated one from the Materials Project"}, "ground_state": {"method": "r²SCAN", "program": "our DFT code", "energy_above_hull_meV_per_atom": 0, "magnetic_order": "none"}, "notes_on_the_results": {"notes": ["Among the atoms of Sb, Vzz lies along 2 different directions.", "By Löwdin's projections, Sb's p orbital along the axis of Vzz holds 1.20 electrons, and the two across it 1.31 each on average. These counts move charge from anions to cations, so they compare only between sites with like neighbours, and to about 0.03 electron. In our tests an imbalance of under 0.2 electron followed the gradient poorly.", "At Ca and Pd, a coarser mesh of k-points may change the gradient by up to a quarter, or by 0.04 × 10²¹ V/m² where it is small."]}, "run_times": {"this_property": ["Our DFT code, r²SCAN single point with electric field gradients (12 atoms, 672 k-points): 19 s on 16 vCPUs (AMD EPYC).", "Our DFT code, r²SCAN single point with electric field gradients (12 atoms, 320 k-points): 38 s on 4 vCPUs (AMD EPYC).", "Our DFT code, r²SCAN single point (12 atoms, 320 k-points): 61 s on 4 vCPUs (AMD EPYC).", "Together these used 12 vCPU-minutes."]}}